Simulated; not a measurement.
{"formula": "LaYBiO2", "space_group": "I4mm", "property": "optical response and colour of a metal", "method": {"name": "r²SCAN", "program": "dft", "known_error": "In our tests on 21 metals, its reflectance near 633 nm missed the measured one by 4 percentage points in the median, but by 19 to 28 in copper, TiN and AuAl₂, and in an earlier test by 38 in VN."}, "notes": ["The spectrum is that of independent particles, without local fields or spin–orbit coupling. The free electrons' damping isn't calculated, but taken as 0.1 eV. The transitions between bands are smeared by 0.1 eV, and their lifetimes, which would smooth peaks and dips, are left out.", "A reflectance is a flat surface's at normal incidence, and the colour is that of its mirror reflection in daylight. They and ε are means over polarisations. The film is free-standing and has that mean ε, and the sunlight is AM1.5G. The sphere is far smaller than the wavelength, and a value for a range is a mean over photon energy. The dip is the lowest clear local minimum from 390 to 750 nm, and its place is only rough.", "r²SCAN misplaces the f levels of La, so the transitions from or to them are unreliable.", "The lowest plasmon is taken as the first energy at which ε₁ rises through zero with an ε₂ under 2, or under 5 if that zero is sharp. The strongest peak of energy loss can lie far higher."], "values": {"unscreened_plasma_energy_of_free_electrons_eV": 4.44, "least_unscreened_plasma_energy_over_polarisations_eV": 0.22, "polarisation_of_plasmon_and_onset": "across c", "lowest_plasmon_eV": 2.11, "interband_onset_eV": null, "width_of_clear_window_above_plasmon_eV": 0.31, "reflectance_percent": {"450 nm": 18, "550 nm": 11, "633 nm": 51, "650 nm": 55}, "permittivity_at_633_nm": {"ε1": 1.9, "ε2": 0.53}, "dip_in_reflectance": {"wavelength_nm": 550, "reflectance_percent": 11}, "interband_ε2": {"0.5 eV": 2.7, "0.75 eV": 0.69, "1 eV": 0.26, "1.25 eV": 0.12, "1.5 eV": 0.28, "2 eV": 0.26, "3 eV": 2.2, "5 eV": 7.1}, "colour_CIELAB": {"L*": 50, "a*": 37, "b*": 2, "C*": 37}, "sunlight_absorbed_by_an_opaque_piece_percent": 50, "daylight_through_a_10_nm_film_percent": 90, "width_of_hyperbolic_range_eV": 1.74, "absorption_of_a_small_sphere_in_water_um2_per_um3": {"400 to 700 nm": 17, "700 to 1350 nm": 16}, "mean_interband_ε2_from_800_to_2500_nm": 0.54}, "structure": {"cell": {"a": 3.968, "c": 13.899}, "sites": [["La", "2a", 0, 0, 0], ["Y", "2a", 0, 0, 0.333], ["Bi", "2a", 0, 0, 0.671], ["O", "4b", 0, 0.5, 0.4087]], "relaxed_in": "r²SCAN", "starting_structure": "a calculated one from the Open Quantum Materials Database"}, "ground_state": {"method": "r²SCAN", "program": "dft", "energy_above_hull_meV_per_atom": 20, "magnetic_order": "none"}, "notes_on_the_results": {"notes": ["The free electrons' plasma energy is 4.44 eV (5.4 across c and 0.2 along c). The plasmon is given for light polarised across c, where the crystal conducts best. With the transitions between bands, the lowest plasmon lies at 2.11 eV, where that polarisation's ε₁ rises through zero and ε₂, with the free electrons' part, is 0.72. By axis, the lowest plasmons are: 2.11 eV across c and 6.31 eV along c.", "Up to 8 eV, the mean ε₂ of the transitions between bands has a local peak of 12 at 3.7 eV. For light polarised across c, the ε₂ of the transitions between bands is already over 1 at 0.3 eV, the lowest energy that is looked at, so no onset is given. But it falls under 1 higher up. Counting only energies below 5 eV, it stays there longest from 0.76 eV, and that stretch ends at 2.42 eV. It stays under 1 from the plasmon up to 2.42 eV, which is a clear window of 0.31 eV.", "At 633 nm, by axis, ε is −1.5 + 0.74i across c and 8.6 + 0.09i along c. Depending on the polarisation, it reflects 64% across c and 24% along c, a contrast of 40 points.", "Between 0.5 and 5 eV, a small sphere of it in water absorbs with its most prominent peak at 1.78 eV, where its cross-section for each volume is 137 μm² per μm³ and ε is −3.4 + 0.92i for the polarisation that absorbs most. The sphere's plasmon needs ε₁ near −3.5 and a small ε₂.", "From 0.3 eV, the lowest energy that is looked at, to 2.04 eV the crystal is hyperbolic: ε₁ is negative for one polarisation and positive for another, and in both larger in size than ε₂. The loss matters least at 1.24 eV, where ε is −14 + 1.7i across c and 7.7 + 0.01i along c. Its upper end is set by the negative ε₁, and just beyond it ε is −0.60 + 0.70i across c."]}, "run_times": {"this_property": ["r²SCAN single point with independent-particle optics (5 atoms, 512 k-points, 74 bands, k·p interpolation between the k-points): 44 s on 4 vCPUs (AMD EPYC)."]}}